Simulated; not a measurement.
{"guest": "Ru", "face": "tetragonal WSi₂(112)", "about": "Ru in place of Si, from the face inwards. That bears on whether it gathers at the face of a growing film of WSi2, or is buried in it. The face was cut from the crystal with a = 3.23, c = 7.86 Å, with Si outermost. Its outer atoms shift off their symmetric places, in patterns that lie within 0.02 eV a cell of one another.", "method": "Plane-wave PAW DFT in VASP 6.6.1, with its usual datasets at 450 eV. rev-vdW-DF2 made the structures, from the proposals of the learned potential PET-MAD. RPBE, BEEF-vdW and r²SCAN+rVV10 are single points on those, with all lengths scaled to each one's own lattice. The face is an ideal one, in a small cell with no other defect, and energies are electronic unless they say otherwise. The slab is W20Si48, 10.4 Å thick with its lowest 20 atoms held, in a cell of 0.83 nm² by 24 Å. Its k-mesh is 3×2 shifted for structures and 4×4 shifted for energies, which are extrapolated from a Gaussian smearing of 0.2 eV, and have a dipole correction. The slab's runs have no spin, and each state was tested for a magnet from one start in rev-vdW-DF2. Against rev-vdW-DF2's, lengths are +0.5% in RPBE, +0.0% in BEEF-vdW, -0.6% in r²SCAN+rVV10. The guest is counted from solid Ru, and the atom that it replaces from solid Si, which needn't be in equilibrium with this compound.", "search": "One Si atom was replaced in each of 4 of its planes. At each site, PET-MAD relaxed 32 starts up to 1.5 Å off the site, and DFT the lowest one or two that stayed within 2.4 Å of it and left the other atoms on theirs. Any structure in which whole planes of the film had slid was set aside, even if lower, since these values are for the unfaulted film. The guest may be lower between the atoms, on top of the face, or where a neighbour has filled the site, none of which is sought here, and nor is any barrier.", "known_errors": ["Our check against measurements, mostly quoted ones, had only lone atoms in pure metals, with no halogen and only two on a lattice site. It added the interstitials' zero-point energies. For the deepest H's energy against the enthalpy of solution in the bulk, in 14 cases (H), rev-vdW-DF2 was off by a mean 0.11 eV (24% of their mean size), and by 21% in the changes between them, which met our mark. The first figure is 42% in RPBE, 52% in BEEF-vdW and 23% in r²SCAN+rVV10. For the face's state against the deepest, beside the enthalpy of segregation, in 15 cases (C, S, Si and H), rev-vdW-DF2 was off by a mean 0.29 eV (23% of their mean size), and by 56% in the changes between them, which missed our mark. The first figure is 25% in RPBE, 25% in BEEF-vdW and 30% in r²SCAN+rVV10. Those on a lattice site were off by 0.70 eV (50%) and 0.75 eV (79%), against measurements that we had marked beforehand as weak.", "In random samples, the differences between a case's states and tops moved by a mean 0.01 eV (1% of their mean size) and at most 0.10 eV, in 174 cases, with two more k-points each way in rev-vdW-DF2. Lone atoms' formation energies then moved by a mean 0.01 eV (1% of their mean size) and at most 0.14 eV, in 171 cases. The Bader charges' grid wasn't tested.", "Our DFT code, a second code with its own datasets, differed on the energies between states and tops by a mean 0.02 eV (1% of their mean size) and at most 0.14 eV, in 122 cases, and in r²SCAN+rVV10 by a mean 0.02 eV (1% of their mean size) and at most 0.15 eV, in 122 cases. It didn't repeat the formation energies.", "On lattice sites, a larger slab moved those differences in rev-vdW-DF2 by a mean 0.11 eV (13% of their mean size) and at most 0.53 eV, in 18 cases, and the formation energies by a mean 0.09 eV (5% of their mean size) and at most 0.59 eV, in 20 cases.", "Between the atoms, a larger slab moved those differences in rev-vdW-DF2 by a mean 0.08 eV (4% of their mean size) and at most 0.37 eV, in 9 cases, and the formation energies by a mean 0.05 eV (4% of their mean size) and at most 0.20 eV, in 9 cases.", "With three times the starts, on the same potential, 1 of 119 states and 1 of 15 tops were new or over 0.05 eV lower."], "sites": [{"site_under_the_outermost_atoms_Å": 0.0, "the_guest_lies": "beside or over the vacancy, rather than in it", "formation_energy_eV": {"rev-vdW-DF2": 1.28, "RPBE": 1.08, "BEEF-vdW": 1.09, "r²SCAN+rVV10": 1.24, "range": "0.20 eV, 17% of their mean size", "signs": "agree"}, "energy_over_that_at_4.4_Å_eV": {"rev-vdW-DF2": -1.11, "RPBE": -1.21, "BEEF-vdW": -1.29, "r²SCAN+rVV10": -1.35, "range": "0.24 eV, 19% of their mean size", "signs": "agree"}, "in_rev-vdW-DF2": {"move_off_the_site_Å": 1.0, "height_over_the_clean_face's_outermost_atoms_Å": -0.45, "nearest_neighbours_Å": {"Si": [2.27, 2.29, 2.33], "W": [2.61, 2.67]}, "bader_charge_e": -1.03, "largest_move_of_a_film_atom_Å": 0.51, "it_and_its_neighbours_Å": "Ru 0.00 0.00 -0.45; Si 1.57 1.62 -0.24; Si 1.52 -1.12 -1.75; Si -1.02 0.05 -2.54; W -0.93 -2.29 -1.28; W -0.90 2.39 -1.23"}}, {"site_under_the_outermost_atoms_Å": 0.5, "the_guest_lies": "in the site", "formation_energy_eV": {"rev-vdW-DF2": 0.58, "RPBE": 0.39, "BEEF-vdW": 0.41, "r²SCAN+rVV10": 0.59, "range": "0.20 eV, 41% of their mean size", "signs": "agree"}, "energy_over_that_at_4.4_Å_eV": {"rev-vdW-DF2": -1.82, "RPBE": -1.89, "BEEF-vdW": -1.98, "r²SCAN+rVV10": -2.0, "range": "0.18 eV, 9% of their mean size", "signs": "agree"}, "in_rev-vdW-DF2": {"move_off_the_site_Å": 0.35, "height_over_the_clean_face's_outermost_atoms_Å": -0.19, "nearest_neighbours_Å": {"Si": [2.35, 2.35, 2.53, 2.59], "W": [2.71, 2.71, 2.92]}, "bader_charge_e": -0.69, "largest_move_of_a_film_atom_Å": 0.42, "it_and_its_neighbours_Å": "Ru 0.00 0.00 -0.19; Si 1.89 -1.38 0.00; Si -1.90 -1.38 0.00; Si 0.00 2.10 -1.61; Si 0.00 -2.21 -1.53; W 2.31 0.94 -1.24; W -2.32 0.94 -1.24; W 0.00 -0.12 -3.10"}}, {"site_under_the_outermost_atoms_Å": 2.5, "the_guest_lies": "in the site", "formation_energy_eV": {"rev-vdW-DF2": 1.81, "RPBE": 1.75, "BEEF-vdW": 1.79, "r²SCAN+rVV10": 1.98, "range": "0.23 eV, 13% of their mean size", "signs": "agree"}, "energy_over_that_at_4.4_Å_eV": {"rev-vdW-DF2": -0.59, "RPBE": -0.53, "BEEF-vdW": -0.6, "r²SCAN+rVV10": -0.61, "range": "0.08 eV, 14% of their mean size", "signs": "agree"}, "in_rev-vdW-DF2": {"move_off_the_site_Å": 0.27, "height_over_the_clean_face's_outermost_atoms_Å": -2.27, "nearest_neighbours_Å": {"Si": [2.48, 2.55, 2.6, 2.61, 2.77], "W": [2.49, 2.62, 2.71, 2.75, 2.82]}, "bader_charge_e": -0.54, "largest_move_of_a_film_atom_Å": 0.51, "it_and_its_neighbours_Å": "Ru 0.00 0.00 -2.27; Si -0.50 0.07 0.16; W -0.03 -2.23 -1.18; Si 2.26 -1.02 -1.70; Si -0.03 -2.14 -3.75; Si -2.33 -0.99 -1.65; W -0.03 2.39 -1.21; W 2.24 1.26 -3.13; W -2.30 1.25 -3.12; Si -0.03 2.34 -3.76; W -0.03 0.11 -5.09"}}, {"site_under_the_outermost_atoms_Å": 4.4, "the_guest_lies": "beside or over the vacancy, rather than in it", "formation_energy_eV": {"rev-vdW-DF2": 2.4, "RPBE": 2.29, "BEEF-vdW": 2.39, "r²SCAN+rVV10": 2.58, "range": "0.29 eV, 12% of their mean size", "signs": "agree"}, "in_rev-vdW-DF2": {"move_off_the_site_Å": 1.06, "height_over_the_clean_face's_outermost_atoms_Å": -3.34, "nearest_neighbours_Å": {"Si": [2.4, 2.55, 2.57, 2.62, 2.64], "W": [2.49, 2.5, 3.07]}, "bader_charge_e": -0.62, "largest_move_of_a_film_atom_Å": 0.67, "it_and_its_neighbours_Å": "Ru 0.00 0.00 -3.34; Si -0.01 0.03 -0.94; W -0.02 2.48 -3.07; W -0.01 -2.49 -3.12; Si 2.22 -1.17 -3.83; Si -2.24 -1.16 -3.83; Si 2.23 1.12 -2.53; Si -2.26 1.11 -2.53; W 2.25 1.12 -5.10"}}], "run_times": ["rev-vdW-DF2 single points on a crystal at several volumes in VASP, 3 runs (2 to 3 atoms): 327 to 395 s each on 16 vCPUs (AMD EPYC, Intel Xeon).", "RPBE single points on a crystal at several volumes in VASP, 3 runs (2 to 3 atoms): 23 to 76 s each on 16 vCPUs (AMD EPYC, Intel Xeon).", "BEEF-vdW single points on a crystal at several volumes in VASP, 3 runs (2 to 3 atoms): 384 to 552 s each on 16 vCPUs (AMD EPYC).", "r²SCAN+rVV10 single points on a crystal at several volumes in VASP, 3 runs (2 to 3 atoms): 132 to 367 s each on 16 vCPUs (AMD EPYC).", "a search with the learned potential PET-MAD, 5 runs (68 atoms): 35 to 108 s each on 16 vCPUs (AMD EPYC, Intel Xeon).", "rev-vdW-DF2 relaxation of a slab in VASP, with the learned potential PET-MAD choosing the steps, 6 runs (68 atoms): 549 to 1,870 s each on 16 vCPUs (AMD EPYC, Intel Xeon).", "rev-vdW-DF2 single point on a slab in VASP, with Bader's charges by critic2, 5 runs (68 atoms): 570 to 731 s each on 16 vCPUs (AMD EPYC, Intel Xeon).", "RPBE, BEEF-vdW and r²SCAN+rVV10 single points on a slab in VASP, 5 runs (68 atoms): 2,718 to 4,967 s each on 16 vCPUs (AMD EPYC, Intel Xeon).", "rev-vdW-DF2 test for spin in VASP, 5 runs (68 atoms): 1,015 to 3,301 s each on 16 vCPUs (AMD EPYC, Intel Xeon)."]}